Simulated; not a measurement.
{"material": "amorphous SiO₂/largely crystalline HfO₂ with an oxide layer of 75% Mo and 25% Sc", "family": "dipole layers between amorphous silica and largely crystalline hafnia", "design": {"dopant": "Sc", "codopant": "Mo", "share": 75}, "added_cations_1e14_per_cm2": {"Mo": 5.44, "Sc": 1.81}, "method": "Learned potentials made this structure. NEP89 quenched the two films, and PET-MAD relaxed them, and then, with every mass set to 25 u, melted the middle of the stack at 5000 K, held it at 3200 K for 4.5 ps, cooled it to 1400 K in 9 ps and then to 100 K, and relaxed it. r²SCAN at 500 eV (PAW, Γ point, dipole correction) then relaxed it for up to 12 steps, towards 0.12 eV/Å. Atoms tagged 0 stayed where the potentials put them, and those tagged 2 moved as one body. The undoped stacks' and crystalline oxides' values were calculated beforehand in the DFT code, with the same PAW files. A threshold shift is the vacuum step of a blank, which is the same stack with a layer of HfO₂, less this stack's.", "check_against_measurements": "This method missed its check: for six elements, differences between mean shifts were 0.32 V off, where 0.25 was allowed and predicting no change gives 0.44. That supports a large change's direction, and not its size. The other quantities are unchecked. No measured shift was compared for Mo. Measured with Sc alone, in other stacks: −0.05 V for a whole film of its oxide, with fixed charge taken out (Adachi et al., ECS Transactions 11(4), 157, 2007).", "limits": "There is no silicon channel, gate metal or fixed charge, and the layer was put at the interface by hand. The potentials have no explicit long-range electrostatics. PET-MAD's energies favour large dipoles more than r²SCAN's do, so it probably exaggerates differences between layers. The slab's free faces can set its gap. The melt's height is fixed by an assumed volume for each oxide, which the added thickness mostly repeats.", "note": "This is one small glass. Its step scatters from glass to glass by 0.6 to 1.2 V, depending on the layer, so only the mean of many is a prediction. A state's shares are as the DFT code divides it among the atoms, and another division would give other shares.", "zero_of_the_shifts": "The blank only adds HfO₂ to HfO₂, which should shift nothing, yet its vacuum step lies 0.26 ± 0.05 V from that of the stack with no layer, for an unknown cause. So the zero of these shifts is unsure by about that much, and those from the blank were mostly more negative than the measured ones. This layer's mean shift is negative from the blank and positive from the stack with no layer, so the calculation doesn't show which way it moves a threshold.", "threshold_shift_of_all_cells_V": {"mean": -0.142, "standard_error": 0.07, "cells": 127, "mean_from_the_stack_with_no_layer": 0.121}, "r2SCAN": {"vacuum_step_hafnia_less_silica_eV": -0.6, "slab_gap_eV": 1.911, "highest_filled_state_shares": {"O": 0.96, "Si": 0.0, "Hf": 0.04, "Mo": 0.0, "Sc": 0.0}, "lowest_empty_state_shares": {"O": 0.38, "Si": 0.0, "Hf": 0.01, "Mo": 0.59, "Sc": 0.02}, "threshold_shift_V": -0.818, "largest_force_left_eV_per_angstrom": 0.617, "dopants": {"Mo": {"effective_coordination_number": 4.03, "oxygen_bond_angstrom": 1.805, "share_of_its_oxygens_on_Si": 0.2, "share_of_its_oxygens_on_Hf": 0.36}, "Sc": {"effective_coordination_number": 4.79, "oxygen_bond_angstrom": 2.095, "share_of_its_oxygens_on_Si": 0.5, "share_of_its_oxygens_on_Hf": 0.25}}, "Si_O_Si_bridges": 44, "oxygens_on_one_Si": 8, "O_O_bonds": 0}, "structure_from_the_learned_potentials": {"cell_angstrom": [10.5, 10.5, 30.0], "elements": "O O O O O O Si O O O O O Si Si O O Si O O Si O O Si Si O O O Si O Si Si O O O O O Si O O O Si O O Si Si Si O Si Si Si Si Si O O Si Si O O O O O Si O O Si O O O O O O O Hf O Hf Hf O Hf Hf Hf O Hf O O O O O O O Hf Hf O Hf Hf O O O O Hf O O O Hf O O O O Hf O O O O O Hf O O O Hf Hf Hf O Hf O O O Hf Hf O O O O O O O O O O Hf Hf O O O Hf O Mo O O O O O O Mo O O O O Mo O Sc Mo O O O O O O O O Mo Sc O O Mo", "tags": "11011101000011110100001111110101011001101010001011111001111110011000000121112121222212212121211121221121211211122111211112222122112212222121112211111111111111111111111111111", "positions_angstrom": [[9.149, 3.725, 11.034], [7.873, 1.42, 17.157], [5.738, 10.232, 6.159], [3.762, 7.612, 11.638], [2.038, 7.878, 13.554], [4.303, 1.119, 10.569], [6.43, 6.566, 7.387], [10.262, 6.04, 11.241], [1.25, 0.537, 7.272], [0.655, 1.933, 5.152], [3.642, 8.702, 6.597], [6.142, 5.999, 8.909], [5.442, 4.553, 9.661], [4.655, 7.122, 10.351], [10.067, 1.321, 8.959], [4.542, 0.405, 13.115], [0.728, 7.141, 7.788], [2.311, 2.012, 9.199], [9.621, 7.134, 5.242], [8.644, 1.46, 8.126], [10.139, 5.967, 7.546], [3.02, 0.403, 5.479], [3.408, 7.165, 13.132], [8.375, 0.622, 12.399], [7.672, 7.268, 12.43], [7.511, 1.809, 11.73], [8.744, 7.921, 10.124], [0.564, 8.415, 13.263], [0.461, 9.756, 5.046], [7.524, 8.256, 11.174], [0.999, 1.764, 8.309], [4.706, 3.204, 8.937], [2.16, 6.698, 7.136], [0.835, 7.444, 9.364], [6.571, 4.007, 10.649], [4.944, 6.432, 6.673], [1.363, 0.512, 5.656], [7.78, 2.413, 9.106], [7.792, 9.768, 11.726], [7.773, 0.113, 7.9], [3.915, 1.702, 9.101], [8.379, 9.39, 5.73], [5.22, 5.967, 16.372], [7.14, 9.61, 6.787], [4.124, 10.233, 6.536], [3.674, 7.267, 7.308], [3.571, 2.792, 12.574], [10.28, 2.947, 6.136], [10.261, 7.487, 10.57], [8.511, 6.695, 13.7], [0.785, 0.781, 13.009], [7.798, 2.968, 10.638], [0.737, 4.046, 12.614], [0.056, 8.493, 7.193], [9.87, 8.713, 5.74], [3.617, 1.303, 12.031], [9.954, 0.956, 12.112], [0.599, 9.919, 13.887], [4.474, 5.486, 10.559], [0.3, 8.557, 11.668], [8.91, 5.168, 13.308], [9.252, 5.818, 6.189], [8.962, 2.128, 6.674], [6.041, 7.999, 10.552], [9.898, 4.709, 12.085], [9.746, 4.379, 5.546], [3.961, 7.389, 8.903], [6.796, 8.162, 7.45], [7.65, 5.815, 6.595], [4.055, 0.388, 8.03], [0.745, 3.134, 7.452], [2.097, 0.691, 12.063], [5.176, 6.654, 23.423], [7.05, 8.656, 19.399], [6.977, 10.066, 20.913], [8.736, 7.523, 19.516], [5.175, 2.77, 24.897], [5.172, 2.295, 19.734], [3.426, 4.066, 24.527], [1.783, 2.217, 19.494], [1.676, 2.771, 24.899], [6.927, 9.317, 24.524], [10.426, 0.287, 23.138], [6.926, 2.816, 22.942], [1.945, 10.289, 17.066], [5.178, 8.022, 24.895], [5.176, 10.463, 24.949], [4.859, 0.676, 17.302], [3.424, 2.816, 22.942], [1.639, 7.546, 19.728], [3.426, 9.317, 24.524], [8.756, 9.12, 21.095], [6.924, 4.066, 24.527], [10.368, 4.955, 20.982], [5.084, 1.063, 21.351], [6.811, 3.437, 19.313], [3.426, 0.288, 23.135], [5.146, 3.813, 21.126], [8.674, 6.653, 23.425], [10.429, 8.067, 22.938], [10.427, 1.192, 19.382], [8.669, 1.102, 21.27], [10.426, 9.314, 24.526], [1.721, 1.103, 21.274], [3.427, 5.539, 23.138], [9.69, 3.69, 18.534], [5.149, 6.294, 21.318], [1.676, 6.652, 23.422], [8.682, 6.328, 21.262], [3.165, 8.905, 19.043], [3.062, 4.163, 15.65], [8.676, 8.022, 24.896], [8.676, 10.463, 24.954], [6.906, 4.852, 20.877], [1.683, 9.07, 21.102], [3.409, 0.92, 19.352], [10.427, 2.814, 22.945], [8.512, 2.243, 19.488], [10.412, 10.212, 20.818], [3.421, 4.916, 20.806], [3.147, 5.599, 13.577], [5.177, 1.403, 23.424], [3.427, 8.066, 22.94], [1.676, 5.212, 24.95], [5.176, 5.212, 24.951], [5.299, 7.48, 19.576], [1.676, 1.403, 23.426], [8.677, 2.772, 24.899], [2.575, 6.81, 16.479], [0.115, 6.174, 19.447], [8.672, 5.212, 24.953], [6.924, 5.539, 23.137], [10.466, 8.731, 19.299], [6.93, 8.067, 22.939], [1.676, 8.021, 24.893], [6.928, 0.291, 23.136], [1.677, 10.462, 24.952], [3.394, 10.164, 20.954], [10.425, 4.066, 24.528], [1.474, 2.401, 17.338], [5.169, 8.354, 17.598], [6.293, 10.036, 15.366], [8.678, 1.404, 23.428], [10.424, 5.539, 23.139], [3.897, 9.717, 17.421], [8.283, 0.611, 14.028], [6.836, 0.936, 19.479], [3.507, 3.449, 19.288], [1.505, 3.816, 20.689], [3.19, 1.375, 15.33], [1.722, 6.288, 21.363], [4.842, 0.766, 14.904], [8.791, 6.658, 17.692], [4.554, 7.381, 14.296], [3.832, 9.402, 15.699], [3.426, 6.363, 19.405], [8.089, 0.25, 15.901], [5.099, 9.058, 20.88], [6.047, 7.783, 15.667], [9.304, 4.952, 17.165], [0.137, 5.009, 16.093], [8.018, 4.268, 16.312], [8.433, 9.248, 16.591], [1.057, 1.876, 14.232], [5.765, 2.16, 14.946], [6.823, 6.165, 19.408], [9.891, 7.552, 13.929], [8.724, 3.786, 20.918], [1.302, 1.168, 16.118], [2.273, 3.703, 13.697], [7.57, 6.911, 14.965], [10.101, 0.771, 16.117], [3.643, 5.829, 15.586]]}, "structure_after_r2SCAN": {"cell_angstrom": [10.5, 10.5, 30.0], "elements": "O O O O O O Si O O O O O Si Si O O Si O O Si O O Si Si O O O Si O Si Si O O O O O Si O O O Si O O Si Si Si O Si Si Si Si Si O O Si Si O O O O O Si O O Si O O O O O O O Hf O Hf Hf O Hf Hf Hf O Hf O O O O O O O Hf Hf O Hf Hf O O O O Hf O O O Hf O O O O Hf O O O O O Hf O O O Hf Hf Hf O Hf O O O Hf Hf O O O O O O O O O O Hf Hf O O O Hf O Mo O O O O O O Mo O O O O Mo O Sc Mo O O O O O O O O Mo Sc O O Mo", "tags": "11011101000011110100001111110101011001101010001011111001111110011000000121112121222212212121211121221121211211122111211112222122112212222121112211111111111111111111111111111", "positions_angstrom": [[9.178, 3.538, 10.991], [7.391, 0.938, 16.97], [5.738, 10.232, 6.159], [3.811, 7.437, 11.767], [1.938, 7.657, 13.504], [4.219, 1.02, 10.569], [6.43, 6.566, 7.387], [10.186, 5.913, 11.016], [1.25, 0.537, 7.272], [0.655, 1.933, 5.152], [3.642, 8.702, 6.597], [6.142, 5.999, 8.909], [5.448, 4.533, 9.622], [4.583, 7.037, 10.367], [10.063, 1.323, 8.957], [4.162, 0.138, 13.107], [0.728, 7.141, 7.788], [2.315, 2.028, 9.183], [9.621, 7.134, 5.242], [8.644, 1.46, 8.126], [10.139, 5.967, 7.546], [3.02, 0.403, 5.479], [3.378, 6.977, 13.245], [8.07, 0.486, 12.201], [7.786, 7.351, 12.296], [7.328, 1.811, 11.666], [8.71, 7.835, 9.937], [0.482, 8.263, 13.262], [0.461, 9.756, 5.046], [7.482, 8.19, 10.972], [0.999, 1.764, 8.309], [4.746, 3.144, 8.949], [2.16, 6.698, 7.136], [0.854, 7.464, 9.356], [6.612, 4.076, 10.618], [4.944, 6.432, 6.673], [1.363, 0.512, 5.656], [7.74, 2.409, 9.065], [7.569, 9.774, 11.273], [7.773, 0.113, 7.9], [3.909, 1.671, 9.112], [8.379, 9.39, 5.73], [4.896, 5.832, 16.836], [7.14, 9.61, 6.787], [4.124, 10.233, 6.536], [3.674, 7.267, 7.308], [3.45, 2.603, 12.586], [10.28, 2.947, 6.136], [10.197, 7.411, 10.482], [8.442, 6.598, 13.563], [0.569, 0.645, 12.81], [7.75, 2.944, 10.596], [0.768, 4.065, 12.512], [0.056, 8.493, 7.193], [9.87, 8.713, 5.74], [3.434, 1.133, 11.988], [9.672, 0.716, 12.036], [0.576, 9.818, 13.792], [4.396, 5.4, 10.478], [0.151, 8.409, 11.682], [8.889, 5.107, 13.129], [9.252, 5.818, 6.189], [8.962, 2.128, 6.674], [5.972, 7.877, 10.512], [9.903, 4.627, 11.948], [9.746, 4.379, 5.546], [3.961, 7.389, 8.903], [6.796, 8.162, 7.45], [7.65, 5.815, 6.595], [4.055, 0.388, 8.03], [0.745, 3.134, 7.452], [1.864, 0.633, 11.849], [4.419, 5.64, 22.947], [6.359, 7.768, 18.827], [6.173, 9.144, 20.416], [8.025, 6.691, 19.207], [4.419, 1.756, 24.421], [4.454, 1.375, 19.229], [2.669, 3.052, 24.051], [1.05, 1.355, 19.084], [0.919, 1.756, 24.423], [6.17, 8.303, 24.048], [9.669, -0.727, 22.662], [6.169, 1.802, 22.466], [1.18, 9.995, 16.731], [4.422, 7.008, 24.418], [4.419, 9.448, 24.473], [4.158, 0.372, 17.109], [2.667, 1.801, 22.466], [0.889, 6.714, 19.257], [2.669, 8.302, 24.048], [7.973, 8.198, 20.671], [6.167, 3.052, 24.05], [9.576, 4.013, 20.359], [4.361, 0.069, 20.857], [6.078, 2.553, 18.886], [2.669, -0.726, 22.659], [4.377, 2.873, 20.682], [7.917, 5.638, 22.948], [9.673, 7.052, 22.462], [9.685, 0.404, 18.947], [7.928, 0.141, 20.807], [9.67, 8.3, 24.05], [0.977, 0.139, 20.793], [2.67, 4.524, 22.661], [8.987, 3.107, 18.426], [4.4, 5.351, 20.8], [0.919, 5.638, 22.946], [8.012, 5.383, 20.829], [2.186, 8.206, 18.543], [2.947, 3.943, 15.649], [7.92, 7.007, 24.419], [7.919, 9.449, 24.478], [6.139, 3.884, 20.494], [0.912, 8.118, 20.728], [2.692, 0.003, 18.928], [9.67, 1.8, 22.468], [7.787, 1.389, 19.119], [9.66, 9.347, 20.369], [2.678, 4.035, 20.32], [3.103, 5.393, 13.633], [4.42, 0.389, 22.948], [2.67, 7.051, 22.464], [0.919, 4.198, 24.474], [4.419, 4.198, 24.475], [4.648, 6.467, 18.982], [0.919, 0.388, 22.95], [7.92, 1.757, 24.423], [2.179, 6.514, 16.263], [-0.698, 5.416, 18.886], [7.916, 4.198, 24.477], [6.168, 4.524, 22.661], [9.712, 7.938, 18.876], [6.173, 7.053, 22.463], [0.919, 7.006, 24.417], [6.172, -0.724, 22.66], [0.92, 9.447, 24.476], [2.639, 9.169, 20.53], [9.668, 3.052, 24.052], [0.704, 2.074, 17.044], [4.449, 8.161, 17.453], [5.747, 9.6, 15.342], [7.921, 0.389, 22.951], [9.667, 4.524, 22.663], [3.129, 9.308, 17.232], [7.7, 0.198, 13.76], [6.137, 0.039, 19.027], [2.767, 2.556, 18.852], [0.766, 2.898, 20.288], [2.676, 1.233, 15.171], [0.941, 5.352, 20.828], [4.285, 0.472, 14.95], [7.909, 6.069, 17.197], [4.425, 7.12, 14.543], [3.146, 9.212, 15.481], [2.699, 5.544, 18.916], [7.459, -0.137, 15.608], [4.331, 8.067, 20.287], [6.195, 7.388, 15.985], [8.822, 4.438, 16.966], [-0.209, 4.694, 16.146], [7.88, 3.55, 15.876], [7.976, 8.84, 16.206], [0.667, 1.805, 13.98], [5.406, 1.729, 15.054], [6.231, 5.263, 19.07], [9.792, 7.454, 13.99], [7.928, 2.83, 20.64], [0.644, 0.883, 15.773], [2.158, 3.504, 13.694], [7.297, 6.578, 14.668], [9.452, 0.532, 15.621], [3.486, 5.616, 15.652]]}, "run_times": ["melt and quench of 2 cells with the learned potential PET-MAD, 64 runs (173 atoms): 3,276 to 6,754 s each on 4 vCPUs (AMD EPYC).", "r²SCAN relaxation, 128 runs (173 atoms): 110 to 1,056 s each on 16 vCPUs (AMD EPYC, Intel Xeon).", "HSE06 single point, 4 runs (173 atoms): 512 to 878 s each on 16 vCPUs (AMD EPYC, Intel Xeon)."]}